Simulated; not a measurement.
{"formula": "V2Ir5Pt", "space_group": "Amm2", "property": "electric field gradients and quadrupole couplings", "method": {"name": "r²SCAN", "program": "dft", "known_error": "These runs use's own PAW data, which differ from the ground state's."}, "notes": ["The gradients are for atoms at rest. Vzz is the tensor's principal value of largest size. A coupling is the size of eQVzz/h, for the isotope's tabulated quadrupole moment Q (Stone, IAEA, INDC(NDS)-0833, 2021). A site's number counts its element's sites in the structure's order.", "Spin–orbit coupling is left out, which can move the gradients at and beside Ir and Pt. In our tests it moved some heavy elements' by next to nothing, and Bi's in Bi₂Se₃ by over half.", "We haven't compared a gradient at Pt with measurement, so the known error doesn't cover it."], "caution": "Some of these results are doubtful; see the notes after them.", "values": {"sites": {"V1": {"Vzz_1e21_V_per_m2": -1.04, "asymmetry": 0.99, "isotope": "51V", "quadrupole_coupling_size_MHz": 1.31, "highest_NQR_line_MHz": 0.251}, "V2": {"Vzz_1e21_V_per_m2": -2.38, "asymmetry": 0.58, "isotope": "51V", "quadrupole_coupling_size_MHz": 2.99, "highest_NQR_line_MHz": 0.618}, "Ir1": {"Vzz_1e21_V_per_m2": -5.74, "asymmetry": 0.86, "Vzz_axis": "along a", "isotope": "191Ir", "quadrupole_coupling_size_MHz": 113, "highest_NQR_line_MHz": 63.3}, "Ir2": {"Vzz_1e21_V_per_m2": 6.05, "asymmetry": 0.15, "Vzz_axis": "towards a neighbouring V", "isotope": "191Ir", "quadrupole_coupling_size_MHz": 119, "highest_NQR_line_MHz": 59.9}, "Ir3": {"Vzz_1e21_V_per_m2": -8.6, "asymmetry": 0.76, "Vzz_axis": "along a", "isotope": "191Ir", "quadrupole_coupling_size_MHz": 170, "highest_NQR_line_MHz": 92.6}, "Pt": {"Vzz_1e21_V_per_m2": -5.32, "asymmetry": 0.47}}}, "structure": {"cell": {"a": 4.337, "b": 5.456, "c": 9.394}, "sites": [["V", "2a", 0, 0, 0], ["V", "2b", 0.5, 0, 0.3268], ["Ir", "2a", 0, 0, 0.4947], ["Ir", "4d", 0, 0.2475, 0.2451], ["Ir", "4e", 0.5, 0.2492, 0.0779], ["Pt", "2b", 0.5, 0, 0.8302]], "relaxed_in": "r²SCAN", "starting_structure": "a calculated one from the Open Quantum Materials Database"}, "ground_state": {"method": "r²SCAN", "program": "dft", "energy_above_hull_meV_per_atom": 25, "magnetic_order": "none"}, "notes_on_the_results": {"notes": ["By Löwdin's projections in the DFT code, Ir1's d orbitals hold 7.88 electrons, and dxy + dx²−y² − (dxz + dyz)/2 − dz² is +0.01, with z along the axis of Vzz; Ir2's d orbitals hold 7.90 electrons, and dxy + dx²−y² − (dxz + dyz)/2 − dz² is −0.01, with z along the axis of Vzz; Ir3's d orbitals hold 7.89 electrons, and dxy + dx²−y² − (dxz + dyz)/2 − dz² is +0.03, with z along the axis of Vzz. These counts move charge from anions to cations, so they compare only between sites with like neighbours, and to about 0.03 electron. A positive imbalance makes Vzz more positive, but uneven p orbitals, which aren't counted, often outweigh it.", "The gradient at Pt is what is left of large parts that cancel.", "The gradient at Ir1, Ir2 and Ir3 is less sure than the known error says.", "At V1, V2 and Pt, a coarser mesh of k-points may change the gradient by up to a quarter, or by 0.04 × 10²¹ V/m² where it is small.", "Where the asymmetry is near 1, Vzz's sign and axis say little."]}, "run_times": {"this_property": ["r²SCAN single point with electric field gradients (8 atoms, 3,510 k-points): 4.2 min on 4 vCPUs (Intel Xeon).", "r²SCAN single point with electric field gradients on a coarser k-mesh as a check (8 atoms, 1,728 k-points): 1.8 min on 4 vCPUs (Intel Xeon).", "r²SCAN single point (8 atoms, 864 k-points): 58 s on 4 vCPUs (AMD EPYC).", "Together these used 28 vCPU-minutes."]}}